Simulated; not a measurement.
{"formula": "AgBi2Cl8", "space_group": "P-1", "property": "magnetic ground state among collinear orders", "method": {"name": "r²SCAN+rVV10", "program": "our DFT code", "known_error": "On insulators without a U in our tests, it told rightly whether a magnet has a net moment or is an antiferromagnet in 124 of 135, missed measured ordered moments by 0.4 μB on average, and gave an order to 9 of 22 that really have none. Its competing phases and elements may have used any of our builds. Put on one zero, their energies agreed within 0.13 meV per atom in nine of ten, but about one magnetic run in fifty ended in another state."}, "notes": ["The moments are spins alone, and a site's is that within a sphere whose radius is about 0.4 of its atom's shortest bond.", "A label such as Cl2 counts that element's sites, in the structure's order.", "The values with spin–orbit coupling rest on a further run, with no atom moved and the spins started along c. All the others leave it out.", "Without a U, the gap in r²SCAN+rVV10 of a compound with moments on an open d shell can be several times too narrow."], "caution": "Some of these results are doubtful; see the notes after them.", "structure": {"cell": {"a": 6.954, "b": 7.314, "c": 10.954, "alpha": 53.19, "beta": 50.09, "gamma": 56.97}, "sites": [["Ag", "1a", 0, 0, 0], ["Bi", "2i", 0.1248, 0.0025, 0.6231], ["Cl", "2i", 0.1075, 0.2644, 0.3037], ["Cl", "2i", 0.2756, 0.8034, 0.1343], ["Cl", "2i", 0.2135, 0.6921, 0.8909], ["Cl", "2i", 0.408, 0.2547, 0.5456]], "relaxed_in": "r²SCAN+rVV10", "starting_structure": "a calculated one from the Alexandria database"}, "values": {"magnetic_order": "antiferromagnetic", "kind_of_order_is_decided_in_this_method": true, "net_moment_μB_per_formula_unit": 0.0, "site_moments_μB": {"Ag": [0.36, -0.36], "Cl2": [0.12, -0.12], "Cl3": [0.12, -0.12]}, "with_spin_orbit": {"sizes_of_spin_moments_μB": {"Ag": 0.36}}, "without_it_on_the_same_k_points": {"sizes_of_spin_moments_μB": {"Ag": 0.36}}, "list_of_orders": [{"order": "the ground state's order (spins opposed in all of the Ag–Ag pairs at 6.81 Å, all at 6.95 Å and none at 8.40 Å)", "energy_meV_per_magnetic_atom": -25}, {"order": "spins opposed in all of the Ag–Ag pairs at 6.81 Å, none at 6.95 Å and none at 8.40 Å", "energy_meV_per_magnetic_atom": -25}, {"order": "parallel spins", "energy_meV_per_magnetic_atom": 0}, {"order": "spins opposed in none of the Ag–Ag pairs at 6.81 Å, none at 6.95 Å and all at 8.40 Å", "energy_meV_per_magnetic_atom": 0.1}]}, "ground_state": {"method": "r²SCAN+rVV10", "program": "our DFT code", "energy_above_hull_meV_per_atom": 58}, "repeats": [{"of": "relaxation and ground state", "report": ["VASP relaxed AgBi₂Cl₈ again in r²SCAN+rVV10, from our DFT code's structure but with its own starting spins, with VASP's own PAW files and energies of the elements. Our DFT code's values are in brackets.", "It has space group P-1, with a = 6.952 Å (6.954 Å), b = 7.310 Å (7.314 Å), c = 10.952 Å (10.954 Å), α = 53.21° (53.19°), β = 50.09° (50.09°), γ = 56.97° (56.97°), and no atom shifted by more than 0.005 Å within the cell.", "Formation energy: −0.988 eV per atom (−0.994).", "Volume: 30.00 Å³ per atom (30.02).", "Gap: 0.71 eV (0.70).", "Net moment: 0.00 μB per formula unit (0.00).", "Largest site moment: 0.36 μB (0.36).", "Magnetism: antiferromagnetic, with no net moment. Spins are opposed in all of the Ag–Ag pairs at 6.81 Å and in none at 6.95 Å. The spins form alternating (010) layers, 5.7 Å apart. The moments within atomic spheres, whose radii are about 0.4 of each atom's shortest bond and so grow with it, are Ag ±0.36, Cl2 ±0.12, Cl3 ±0.12 μB. With these spins parallel, the net moment is 1.00 μB per formula unit, which counts the spin outside the spheres too.", "This is the lowest state found from 18 collinear starts. On one structure close to the final one, rougher runs with fewer k-points give the states these energies in meV per Ag, by the share of Ag–Ag pairs that are opposed: this order (all at 6.81 Å, none at 6.95 Å and none at 8.40 Å), −24; all at 6.81 Å, all at 6.95 Å and none at 8.40 Å, −24; none at 6.81 Å, none at 6.95 Å and all at 8.40 Å, −0.1; parallel, 0. With each relaxed and with the full k-points, this state lies 12.5 meV per Ag below parallel spins. The list leaves out further states, from +0.3 up."], "run_times": {"this_calculation": ["VASP, r²SCAN+rVV10 single point, 2 runs (11 atoms, light settings): 5.1 min (48 k-points) and 5.3 min (18 k-points, spin-polarised) on 4 vCPUs (Intel Xeon).", "VASP, r²SCAN+rVV10 single point, 29 runs (spin-polarised): from 4.3 min (11 atoms, 48 k-points, light settings) to 39 min (22 atoms, 48 k-points) on 16 vCPUs, summing to 4.9 h.", "The learned potential PET-OMat, finite-difference Hessian to precondition DFT's relaxation, 7 runs: from 10 s (22 atoms) to 17 s (11 atoms) on 4 vCPUs, summing to 95 s.", "VASP, r²SCAN+rVV10 relaxation, 2 runs (11 atoms, spin-polarised): 16 min (32 k-points, 3 steps) and 65 min (48 k-points, 14 steps) on 16 vCPUs (AMD EPYC).", "VASP, r²SCAN+rVV10 relaxation, 5 runs (spin-polarised): from 13 min (11 atoms, 80 k-points, 3 steps) to 52 min (22 atoms, 18 k-points, 10 steps) on 32 vCPUs (Intel Xeon), summing to 2.5 h.", "VASP, r²SCAN+rVV10 single point with band energies (22 atoms, 36 k-points, bands at 191 k-points, spin-polarised): 52 min on 32 vCPUs (Intel Xeon).", "Together these used 209 vCPU-hours."]}}], "notes_on_the_results": {"notes": ["By their coarse meshes of k-points, the list's energies can be several meV off.", "The crystal's relaxation moved far from the starting structure.", "Spins are opposed in all of the Ag–Ag pairs at 6.81 Å and in all at 6.95 Å. The spins form alternating (101) layers, 5.7 Å apart. With its spins parallel, the net moment is 1.00 μB per formula unit, which counts the spin outside the spheres too.", "This is the lowest state found from 18 collinear starts. The list's distances and energies, per Ag, are from rougher runs with fewer k-points, on one structure close to the final one. With the two compared states relaxed and with the full k-points, this state lies 13.5 meV per Ag below parallel spins. The list leaves out further states, from +0.3 up."]}}